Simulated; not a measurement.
{"formula": "RbUTiTe5", "space_group": "Pmma", "property": "band gap", "method": {"name": "HSE06, without phonons or spin–orbit coupling", "program": "dft", "known_error": "In our tests HSE06 left no gap in two magnets that are measured to have one of about 1 eV or more."}, "notes": ["The calculation keeps the crystal's symmetry, so it could miss a gap that needs orbitals or charges to order, or atoms to pair.", "The remaining notes are on the crystal's structure and ground state.", "A partly filled 5f shell has several states in r²SCAN, and a calculation can end in one that is up to 0.1 eV per atom above the lowest, with another gap and another ranking of the magnetic orders. In our tests, r²SCAN's volumes for metals with moments on uranium ran from 4% too small to 7% too large.", "DFT can miss strong correlation in the 5f bands of uranium, so the real states at the Fermi level may be quite different.", "r²SCAN+rVV10 can give a metal moments that are too large, or that the real one lacks, and can choose the wrong order."], "caution": "Some of these results are doubtful; see the notes after them.", "values": {"band_gap_eV": 0.0}, "structure": {"cell": {"a": 6.129, "b": 8.249, "c": 10.36}, "sites": [["Rb", "2e", 0.25, 0, 0.2176], ["U", "2f", 0.25, 0.5, 0.6694], ["Ti", "2b", 0, 0.5, 0], ["Te", "2f", 0.25, 0.5, 0.2233], ["Te", "4h", 0, 0.2428, 0.5], ["Te", "4k", 0.25, 0.2518, 0.8919]], "relaxed_in": "r²SCAN+rVV10", "starting_structure": "a calculated one, made by putting other elements into a structure from the Materials Project or the Crystallography Open Database and relaxing it with the learned potential PET-OMat"}, "ground_state": {"method": "r²SCAN+rVV10", "program": "dft", "energy_above_hull_meV_per_atom": 0, "band_gap_eV": 0.0, "band_gap_with_spin_orbit_eV": 0.0, "magnetic_order": "antiferromagnetic", "kind_of_order_is_decided_in_this_method": false}, "notes_on_the_results": {"notes": ["HSE06's state is the lower of two that were found with the d or f orbitals filled differently, by 7 meV per atom.", "The remaining notes are on the crystal's structure and ground state.", "The ground state's moments on uranium are the spins alone, without the orbital moments that spin–orbit coupling brings. The real moments on uranium, and their order, may be quite different, and in many such metals they vanish.", "The magnetic order is undecided, since the lowest states are too close to rank with confidence."]}, "run_times": {"this_property": ["HSE06 single point with band energies, 4 runs (32 atoms, 6 k-points, bands at 12 k-points, spin-polarised): 19 min to 2.9 h each on 32 vCPUs, summing to 4.9 h.", "PBEsol+U single point, with its SCF unconverged, 2 runs (32 atoms, 4 k-points, spin-polarised): 7.0 to 14 min each on 4 vCPUs (Intel Xeon).", "PBEsol+U single point, 4 runs (32 atoms, 4 k-points, spin-polarised): 2.2 to 7.7 min each on 16 vCPUs (Intel Xeon), summing to 21 min.", "PBEsol+U single point, 5 runs (32 atoms, 4 k-points, spin-polarised): 1.7 to 6.2 min each on 4 vCPUs (Intel Xeon), summing to 15 min.", "PBEsol+U search for the lowest filling of the orbitals (32 atoms, 4 k-points, spin-polarised, light settings): 9.9 min on 16 vCPUs (AMD EPYC).", "Together these used 167 vCPU-hours."]}}